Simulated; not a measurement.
{"title": "Diffusion of H through MoSi₂, as an interstitial", "series": ["H in silicides, between the sites", "Light impurities in MoSi₂, between the sites"], "method": "Plane-wave PAW DFT in VASP 6.6.1, in a neutral periodic cell of the ideal crystal, of fixed size, with no spin–orbit coupling. The supercells have no spin, though PBEsol tested the guest's main structures for a moment. The learned potentials PET-OMat-S 1.0 and PET-MAD-S 1.6 proposed structures and shaped the optimiser's steps, and give none of the values. r²SCAN relaxed them with quicker settings: a coarse 2×2×2 k-mesh, a smearing of 0.2 eV, a cutoff of 400 eV, and softer PAW datasets, some with fewer semicore shells. Those also gave the guest's force constants, by central differences with the host held still. Its final energies are single points at 500 eV, with the recommended or harder datasets, on a 4×4×4 mesh in the coarse mesh's density (Harris's energy), extrapolated from a smearing of 0.1 eV to none. For those each structure was given any symmetry that it had within 0.1 Å, and stretched to those datasets' lattice, which was relaxed at 800 eV. r²SCAN+rVV10, PBEsol and RPBE gave single points at those structures on the coarse mesh, stretched to each one's own lattice (for r²SCAN+rVV10 only to first order, by the pressure), and take r²SCAN's correction for the mesh and its force constants. Each relaxed its own gases and elements.", "search": "Between them the potentials found 11 forms and tried 68 paths. r²SCAN's runs on those that could matter numbered 12 for single points, 2 for relaxations and 7 for searches for saddles. Each new saddle that converged was followed down to its ends. Twenty random cases were searched again, harder and from another seed but with the same potentials. They gave no path that was over 0.02 eV (1%) lower. The guest may push out a host atom that stays near, but the crystal has no other defect. In a real film, grain boundaries are often much faster than the lattice.", "definitions": "A migration barrier is the highest saddle of the lowest path found on which the guest can travel without end in those directions, over its lowest form. Directions are on the conventional cell's three axes. The diffusivity is a lone interstitial's, from harmonic transition-state theory for each hop found, summed over the crystal's network of them. It counts only the guest's own vibrations, and leaves out the host's, tunnelling, recrossing, expansion, melting and changes of phase. The theory fails where a barrier is under a few kT, and an error of 0.1 eV is 0.75 decades at 400 °C. The activation energy and D₀ are those of the tangent to ln D against 1/kT. The permeability is the interstitials' steady flux times a film's thickness, with 1 bar of each named gas on one side and no guest on the other. It assumes a dilute solution, surfaces in equilibrium with the gases, and that no compound of the guest forms, so under a reactive gas it's only a coefficient, to be scaled down to the guest's real activity. A relaxation volume is the defect's swelling of the crystal at a fixed shape: the rise in the cell's pressure times its volume, over the bulk modulus for an even scaling of the perfect crystal. A free crystal's can differ much where the crystal is anisotropic or its atoms shift under pressure, and a small one even in sign. The strain energy is roughly what the even swelling would release, and hasn't been taken off.", "known_errors": "The main method was set against measurements of hydrogen in compounds: 1 of its activation energies was off by 22% (0.10 eV too high). That had too few cases for a verdict. Any other quantity here is unchecked. In tests, a still finer mesh moved barriers by up to 0.04 eV (3%) in eight cases, harder datasets at 600 eV by up to 0.01 eV (1%) in six, and a self-consistent density by as much in five. The fine mesh's own correction can be 0.2 eV (about 10%), so the path that the coarse one chose may not be quite the lowest. The cell's size wasn't tested. Relaxation volumes come from the coarse mesh, and were up to 12% off for five interstitials, and probably about 20% for copper's vacancy, though one doubtful test gave 50%. A hop that seemed to lie well under the highest had only one single point, which can miss its top.", "doubts": ["Some of these results are doubtful; see the notes after them."], "host": {"name": "MoSi₂", "structure": "tetragonal MoSi₂ type", "space_group": "I4/mmm (139)", "r²SCAN lattice constants, Å": [3.204, 3.204, 7.823], "r²SCAN bulk modulus, under a uniform stretch with no relaxation, GPa": 222, "supercell": "192 sites, about 15 Å or more from their images", "formation energy, eV per atom": {"r²SCAN": -0.46, "r²SCAN+rVV10": -0.49, "PBEsol": -0.6, "RPBE": -0.47}, "r²SCAN mean Bader charges, e": {"Mo": 0.13, "Si": -0.07}}, "traps": "In r²SCAN, the Mo vacancy binds this guest by 0.67 eV. In r²SCAN, the Si vacancy binds this guest by 1.63 eV. Such traps lower the effective diffusivity, but not the steady permeation by interstitials.", "values": {"migration barrier within the (0 0 1) plane, eV": {"static": {"r²SCAN": 0.36, "r²SCAN+rVV10": 0.37, "PBEsol": 0.42, "RPBE": 0.36}, "with zero-point energies": {"r²SCAN": 0.36, "r²SCAN+rVV10": 0.37, "PBEsol": 0.42, "RPBE": 0.36}}, "migration barrier in all three dimensions, eV": {"static": {"r²SCAN": 0.77, "r²SCAN+rVV10": 0.78, "PBEsol": 0.83, "RPBE": 0.76}, "with zero-point energies": {"r²SCAN": 0.73, "r²SCAN+rVV10": 0.74, "PBEsol": 0.79, "RPBE": 0.72}}, "agreement": "r²SCAN, r²SCAN+rVV10, PBEsol and RPBE put the lowest static barrier from 0.36 to 0.42 eV, a spread of 17% of r²SCAN's value.", "diffusivity in the fastest direction": {"direction, in r²SCAN at 400 °C": "within the (0 0 1) plane", "log₁₀ D, with D in m²/s": {"100 °C": {"r²SCAN": -11.2, "r²SCAN+rVV10": -11.4, "PBEsol": -12.1, "RPBE": -11.3}, "400 °C": {"r²SCAN": -8.9, "r²SCAN+rVV10": -9.0, "PBEsol": -9.4, "RPBE": -8.9}, "800 °C": {"r²SCAN": -7.8, "r²SCAN+rVV10": -7.9, "PBEsol": -8.1, "RPBE": -7.8}}, "activation energy at 400 °C, eV": {"r²SCAN": 0.38, "r²SCAN+rVV10": 0.39, "PBEsol": 0.45, "RPBE": 0.39}, "log₁₀ D₀ at 400 °C, with D₀ in m²/s": {"r²SCAN": -6.0, "r²SCAN+rVV10": -6.0, "PBEsol": -6.0, "RPBE": -6.0}}, "diffusivity in the slowest direction": {"direction, in r²SCAN at 400 °C": "along [0 0 1]", "log₁₀ D, with D in m²/s": {"100 °C": {"r²SCAN": -15.7, "r²SCAN+rVV10": -15.8, "PBEsol": -16.6, "RPBE": -15.6}, "400 °C": {"r²SCAN": -11.1, "r²SCAN+rVV10": -11.1, "PBEsol": -11.6, "RPBE": -11.0}, "800 °C": {"r²SCAN": -8.9, "r²SCAN+rVV10": -9.0, "PBEsol": -9.2, "RPBE": -8.9}}, "activation energy at 400 °C, eV": {"r²SCAN": 0.78, "r²SCAN+rVV10": 0.78, "PBEsol": 0.84, "RPBE": 0.76}, "log₁₀ D₀ at 400 °C, with D₀ in m²/s": {"r²SCAN": -5.3, "r²SCAN+rVV10": -5.3, "PBEsol": -5.3, "RPBE": -5.3}}, "r²SCAN's diffusivity of deuterium over that of H": {"100 °C": 0.9, "400 °C": 0.8, "800 °C": 0.75}, "log₁₀ of the permeability in the fastest direction, in atoms m⁻¹ s⁻¹": {"under H₂": {"100 °C": {"r²SCAN": -2.8, "r²SCAN+rVV10": -2.4, "PBEsol": -0.3, "RPBE": -3.6}, "400 °C": {"r²SCAN": 7.1, "r²SCAN+rVV10": 7.3, "PBEsol": 8.5, "RPBE": 6.7}, "800 °C": {"r²SCAN": 11.7, "r²SCAN+rVV10": 11.8, "PBEsol": 12.5, "RPBE": 11.4}}}}, "the lowest form, in r²SCAN": {"form": "The guest lies 1.65 Å from the nearest site, which is one of Si.", "guest's nearest atoms' distances, Å": {"Si": [1.8, 1.8], "Mo": [1.84, 1.84]}, "guest's Bader charge, e": -0.61, "guest's Bader volume, Å³": 3.8, "quanta of the guest's vibrations, meV": [124, 143, 163], "relaxation volume, Å³": 2.8, "strain energy of the fixed cell, eV": 0.0, "atoms around the guest (x y z from it, Å)": "Si 0.00 1.75 -0.42; Si 0.00 -1.75 -0.42; Mo -1.60 0.00 0.91; Mo 1.60 0.00 0.91; Si 1.63 0.00 -1.74; Si -1.63 0.00 -1.74; Si 0.00 -1.62 2.21; Si 0.00 1.62 2.21; Mo 0.00 -1.60 -3.00; Mo 0.00 1.60 -3.00"}, "the highest saddle for travel within the (0 0 1) plane, in r²SCAN": {"on a hop in which": "the guest moves 2.26 Å", "form": "The guest lies 1.41 Å from the nearest site, which is one of Si.", "guest's nearest atoms' distances, Å": {"Si": [1.63, 1.63], "Mo": [1.71]}, "guest's Bader charge, e": -0.77, "guest's Bader volume, Å³": 4.3, "quanta of the guest's vibrations across the path, meV": [199, 225], "relaxation volume, Å³": 3.8, "strain energy of the fixed cell, eV": 0.0, "atoms around the guest (x y z from it, Å)": "Si 0.69 0.69 -1.30; Si -1.15 -1.15 0.18; Mo 0.61 0.61 1.47; Si -1.01 2.25 0.19; Si 2.25 -1.01 0.19; Mo -1.00 -1.00 -2.45; Si -2.58 0.61 -1.15; Si 0.61 -2.58 -1.15; Mo -2.59 0.60 1.47; Mo 0.60 -2.59 1.47; Si -1.00 -1.00 2.76; Si 2.23 2.23 0.18; Mo 2.21 -0.98 -2.44; Mo -0.98 2.21 -2.44"}, "the highest saddle for travel in all three dimensions, in r²SCAN": {"on a hop in which": "the guest moves 2.1 Å", "form": "The guest lies 1.31 Å from the nearest site, which is one of Si.", "guest's nearest atoms' distances, Å": {"Si": [1.56, 1.56]}, "guest's Bader charge, e": -0.74, "guest's Bader volume, Å³": 4.4, "quanta of the guest's vibrations across the path, meV": [71, 278], "relaxation volume, Å³": 3.6, "strain energy of the fixed cell, eV": 0.0, "atoms around the guest (x y z from it, Å)": "Si 0.96 0.96 0.76; Si -0.96 -0.96 -0.76; Mo -0.79 -0.79 1.93; Mo 0.79 0.79 -1.93; Si 2.41 -0.80 -0.67; Si -2.41 0.80 0.67; Si -0.80 2.41 -0.67; Si 0.80 -2.41 0.67; Mo -0.79 2.40 1.96; Mo 0.79 -2.40 -1.96; Mo -2.40 0.79 -1.96; Mo 2.40 -0.79 1.96; Si -0.80 -0.80 -3.27; Si 0.80 0.80 3.27"}, "path": {"about": "These hops can be repeated without end, with any steps between forms that differ by under 0.35 Å, which are taken to have no barrier and aren't listed. Energies here are r²SCAN's with the quicker settings, which can be 0.1 eV or more off, over form A, which is the lowest. A form with no energy wasn't fully relaxed in DFT, and its shape may be a learned potential's.", "forms": {"A": {"energy, eV": 0.0, "form": "The guest lies 1.65 Å from the nearest site, which is one of Si.", "guest's nearest atoms' distances, Å": {"Si": [1.8, 1.8], "Mo": [1.84, 1.84]}}}, "hops": [{"from": "A", "to": "A", "in which": "the guest moves 2.26 Å", "top, eV": 0.36}]}, "notes_on_the_results": {"doubts": ["Vacancies' energies converge slowly with the cell's size in MoSi₂ and WSi₂. "]}, "run_times": ["a perfect crystal, relaxed in r²SCAN in VASP, 4 runs (1 to 3 atoms): 74 to 603 s each on 32 vCPUs (AMD EPYC, Intel Xeon).", "a perfect crystal, relaxed in PBEsol in VASP, 3 runs (1 to 3 atoms): 35 to 330 s each on 32 vCPUs (AMD EPYC).", "a perfect crystal, relaxed in RPBE in VASP, 3 runs (1 to 3 atoms): 33 to 336 s each on 32 vCPUs (AMD EPYC, Intel Xeon).", "a perfect crystal, relaxed in r²SCAN+rVV10 in VASP, 3 runs (1 to 3 atoms): 50 to 656 s each on 32 vCPUs (AMD EPYC).", "a reference gas, relaxed in r²SCAN in VASP, with its vibrations (2 atoms): 197 s on 16 vCPUs (AMD EPYC).", "a reference gas, relaxed in PBEsol in VASP, with its vibrations (2 atoms): 195 s on 16 vCPUs (AMD EPYC).", "a reference gas, relaxed in RPBE in VASP, with its vibrations (2 atoms): 90 s on 16 vCPUs (AMD EPYC).", "a reference gas, relaxed in r²SCAN+rVV10 in VASP, with its vibrations (2 atoms): 550 s on 16 vCPUs (AMD EPYC).", "single points in r²SCAN and r²SCAN+rVV10 in VASP, with Bader charges by critic2, and r²SCAN's levels on the fine mesh, 5 runs (192 to 193 atoms): 5,905 to 14,817 s each on 32 vCPUs (AMD EPYC, Intel Xeon).", "a PBEsol single point in VASP, on the coarse mesh, 5 runs (192 to 193 atoms): 1,426 to 2,194 s each on 16 vCPUs (AMD EPYC, Intel Xeon).", "a RPBE single point in VASP, on the coarse mesh, 5 runs (192 to 193 atoms): 1,686 to 3,548 s each on 16 vCPUs (AMD EPYC).", "a search for forms and paths with the learned potential PET-OMat-S 1.0, which only proposes structures (193 atoms): 775 s on 8 vCPUs (AMD EPYC).", "a search for forms and paths with the learned potential PET-MAD-S 1.6, which only proposes structures (193 atoms): 1,080 s on 8 vCPUs (Intel Xeon).", "the choice of the next runs, with any further paths from the learned potential PET-OMat-S 1.0, 10 runs: 2 to 145 s each on 4 vCPUs (AMD EPYC, Intel Xeon).", "a r²SCAN single point in VASP, to screen a proposed structure, 12 runs (193 atoms): 1,039 to 2,259 s each on 16 vCPUs (AMD EPYC, Intel Xeon).", "a r²SCAN relaxation in VASP, with the guest's force constants, 2 runs (193 atoms): 3,656 to 13,053 s each on 32 vCPUs (AMD EPYC).", "a r²SCAN search for a saddle in VASP, with the guest's force constants and a descent to its ends, 6 runs (193 atoms): 2,534 to 16,491 s each on 32 vCPUs (AMD EPYC).", "a r²SCAN search for a saddle in VASP, from an elastic band, with the guest's force constants and a descent to its ends (193 atoms): 22,598 s on 32 vCPUs (AMD EPYC).", "PBEsol single points in VASP, with and without spin, 2 runs (193 atoms): 3,916 to 4,382 s each on 16 vCPUs (AMD EPYC, Intel Xeon)."]}